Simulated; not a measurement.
{"formula": "Hg2CdS3", "space_group": "Cc", "property": "Pockels effect", "method": {"name": "r²SCAN perturbation theory for χ⁽²⁾, the Raman tensors and the Born charges, and r²SCAN+rVV10 finite displacements for the vibrations at Γ, in a clamped cell at 0 K and at low optical frequency", "program": "The DFT code, with our own scripts for combining those by Veithen, Gonze and Ghosez's formula", "known_error": "The error of these figures isn't known, since our tests against measurement counted no such run."}, "notes": ["The values leave out spin–orbit coupling."], "caution": "Some of these results are doubtful; see the notes after them.", "structure": {"cell": {"a": 7.2, "b": 12.468, "c": 7.207, "beta": 109.52}, "sites": [["Hg", "4a", 0.0004, 0.0831, -0.0008], ["Hg", "4a", 0, 0.2507, 0.5], ["Cd", "4a", 0.4993, 0.0834, 0.4988], ["S", "4a", 0.3727, 0.4163, 0.1234], ["S", "4a", 0.3766, 0.0818, 0.1264], ["S", "4a", 0.3762, 0.249, 0.624]], "relaxed_in": "r²SCAN+rVV10", "starting_structure": "a calculated one from the Alexandria database"}, "values": {"largest_r_pm_per_V": null, "largest_n3r_pm_per_V": null, "largest_n3r_over_the_permittivity_along_the_field_pm_per_V": null}, "ground_state": {"method": "r²SCAN+rVV10", "program": "dft", "energy_above_hull_meV_per_atom": 32, "magnetic_order": "none"}, "notes_on_the_results": {"notes": ["This run failed a check, so its figures are only in these notes, as calculated, and aren't given as values. In r²SCAN+rVV10 the least direct gap is only 0.33 eV, under our limit of 0.7 eV, below which a response of third order depends strongly on the gap, and may not be converged.", "The electrons' response keeps r²SCAN's own gap, which is about 0.4 eV on its k-mesh, though a mesh can miss the band edges. The cell is clamped, as above its acoustic resonances, so the part that a piezoelectric strain adds is left out.", "r in pm/V, with its electrons' and its ions' parts in brackets, and x along a, y along b and z normal to both: r₃₃ = +14.5 (+6.64, +7.83), r₂₁ = +10.1 (+4.80, +5.30), r₁₁ = −9.50 (−4.85, −4.64), r₆₂ = +9.42 (+4.78, +4.64), r₂₃ = −8.01 (−3.56, −4.44), r₅₁ = −7.16 (−3.45, −3.71), and the other independent entries are smaller.", "The largest coefficient for any polarisation of the light and direction of the field is 14.5 pm/V, for light polarised at θ = 2° from z and φ = 0° from x, and a field at θ = 4° from z and φ = 180° from x. The clamped permittivity along that field is 17.6.", "Of that coefficient, taken as positive, the electrons give +6.63 pm/V and the ions +7.87. The ions' largest parts come from the vibrations at 190 cm⁻¹ (+4.13 pm/V, with its kinetic energy 84% on S) and 33 cm⁻¹ (+2.24 pm/V, with 60% on Hg and 31% on Cd).", "The electrons' refractive index n at low frequency is 2.923 for light polarised along b; 2.925 at θ = 65° from z and φ = 0° from x; 2.934 at θ = 25° from z and φ = 180° from x (x lies along a, and z is normal to a and b). A field E changes the refractive index n by −n³rE/2.", "The product n³r reaches 366 pm/V, for about the same light and field as r.", "The ratio of n³r to the clamped permittivity along the field reaches 20.8 pm/V, for about the same light and field as r.", "The remaining notes are on the crystal's structure and ground state.", "In r²SCAN+rVV10, a gap as narrow as this crystal's is often half the real one, or less."]}, "run_times": {"this_property": ["r²SCAN DFPT Raman tensors and χ⁽²⁾ with their ground state (12 atoms, 4×4×4 k-mesh, 8×8×8 k-mesh for the density and further k-points of its own for the field's response): 26 min on 16 vCPUs (AMD EPYC).", "r²SCAN+rVV10 finite-difference Γ-point phonons with their ground state (12 atoms, 135 k-points): 4.9 min on 16 vCPUs (AMD EPYC).", "r²SCAN DFPT permittivity and Born charges with their ground state (12 atoms, 135 k-points, further k-points of its own for the field's response): 2.2 min on 16 vCPUs (AMD EPYC).", "Together these used 8.7 vCPU-hours."]}}